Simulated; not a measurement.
{"material": "amorphous Hf₇₈Y₂₂ oxynitride with 47% N", "nominal_atomic_percent": {"Hf": 30.83, "N": 28.43, "O": 32.05, "Y": 8.69}, "how_its_cells_were_made": "The learned potential PET-MAD-S 1.6 cooled 6 melts of about 101 atoms (starting temperature 4500 K) at 98 to 300 K/ps, with its pressure corrected to DFT's, to 45% of their starting temperature, and then to 300 K in a few ps. VASP, in r²SCAN+rVV10 without spin, then relaxed each glass's atoms and volume at 0 K. Springs kept the hot anions from pairing. So fast a quench leaves more disorder than a real glass has, and the composition may really crystallise or unmix.", "cell": "Number 1 of 6. One cell's values scatter about the glass's.", "atoms_in_the_cell": {"Hf": 31, "N": 29, "O": 32, "Y": 9}, "structure": {"method": "A learned potential's quench, last relaxed in r²SCAN+rVV10 by our DFT code.", "cubic_cell_side_angstrom": 11.113, "positions_angstrom": {"Hf": [[5.25, 8.02, 11.09], [0.35, 1.69, 8.45], [7.32, 1.61, 4.29], [3.53, 4.99, 1.21], [6.12, 10.8, 10.26], [4.66, 6.13, 7.94], [0.5, 3.33, 0.68], [1.49, 5.34, 9.73], [8.75, 4.22, 3.02], [6.74, 4.74, 10.86], [4.17, 0.05, 4.93], [2.48, 2.29, 2.93], [1.54, 7.04, 6.69], [6.27, 3.48, 7.31], [1.17, 5.11, 4.07], [7.73, 9.96, 1.76], [9.7, 8.86, 7.37], [8.56, 1.75, 0.77], [7.33, 9.09, 4.84], [3.74, 9.89, 1.91], [6.54, 6.8, 2.69], [4.85, 8.96, 7.24], [4.02, 3.26, 9.61], [4.74, 4.05, 4.35], [2.67, 0.59, 10.96], [2.27, 3.5, 6.7], [5.48, 1.98, 1.78], [3.86, 0.77, 8.08], [8.44, 0.65, 7.61], [7.18, 6.13, 5.85], [1.36, 7.5, 1.78]], "N": [[3.53, 7.42, 6.51], [3.12, 10.67, 6.63], [7.41, 2.57, 2.4], [5.43, 4.89, 6.19], [10.38, 10.92, 7.82], [5.69, 4.53, 9.01], [2.34, 1.7, 9.19], [4.11, 9.91, 10.89], [4.39, 7.78, 9.17], [1.57, 4.13, 2.25], [3.72, 0.85, 1.86], [2.81, 3.57, 4.73], [2.5, 3.9, 10.86], [0.84, 2.07, 6.52], [9.44, 10.93, 1.18], [0.21, 8.5, 6.31], [1.82, 9.41, 1.37], [10.22, 5.25, 4.06], [5.49, 9.82, 5.46], [2.42, 6.61, 0.25], [1.59, 7.07, 3.79], [1.04, 5.12, 6.19], [5.08, 8.36, 2.1], [7.07, 8.94, 11.03], [8.08, 8.22, 2.89], [6.19, 7.39, 4.59], [6.71, 0.53, 0.9], [4.37, 2.54, 7.39], [5.28, 1.87, 4.15]], "O": [[7.5, 10.84, 3.67], [7.86, 3.1, 10.53], [8.19, 10.06, 6.52], [1.29, 1.51, 1.19], [5.51, 10.63, 8.28], [0.45, 3.87, 8.59], [4.64, 1.27, 10.11], [1.21, 10.55, 10.08], [10.56, 7.62, 1.61], [5.14, 3.49, 0.29], [3.03, 4.81, 8.34], [10.4, 2.0, 10.39], [8.14, 5.79, 9.87], [5.4, 6.07, 0.66], [9.77, 8.46, 9.38], [4.15, 3.44, 2.44], [9.45, 2.39, 7.83], [10.66, 9.93, 4.11], [8.0, 0.3, 9.5], [8.19, 4.63, 7.04], [9.9, 3.08, 1.71], [8.68, 7.65, 5.82], [7.08, 5.02, 3.99], [3.2, 9.8, 3.87], [7.18, 1.77, 6.43], [7.92, 5.56, 1.47], [4.38, 5.76, 3.19], [1.53, 0.87, 3.95], [8.98, 2.77, 4.55], [6.25, 7.36, 7.28], [1.33, 7.08, 8.69], [10.86, 5.05, 10.81]], "Y": [[10.13, 3.76, 6.08], [9.42, 4.08, 9.28], [0.31, 10.83, 2.39], [3.96, 7.73, 4.29], [0.84, 10.81, 5.78], [9.0, 7.23, 0.09], [10.13, 10.49, 10.16], [2.34, 8.58, 10.03], [10.23, 7.74, 4.08]]}}, "density": {"method": "The volume that VASP's r²SCAN+rVV10 gave after the learned potential's quench.", "known_error": "It was 4% from the measured density (root mean square) in 45 oxide glasses and dense films.", "g_per_cm3": 8.77}, "thermal_conductivity": {"method": "Calculated by the harmonic theory of Allen and Feldman, in r²SCAN+rVV10 without spin, by our plane-wave PAW DFT code. That relaxed the cell's atoms again at its volume, to 0.003 eV/Å, and found its force constants by perturbation theory, at 500 eV and Γ. They were interpolated to 4×4×4 wavevectors, with the long-ranged forces of the Born charges. A mode's diffusivity sums its couplings to the others by the heat flux, and we gave that sum's delta function a Gaussian's standard deviation of 1.1 meV, which is four spacings of the lower half of the modes. The modes have Bose–Einstein statistics, and the structure is frozen at every temperature. Anharmonicity, the long free paths of sound waves, any electrons' heat and a film's interfaces are left out.", "known_error": "It usually reads low, and it failed its check on films. For about 55 bulk oxide glasses at room temperature, it gave a median 0.8 of the measured value, and 0.65 to 1.1 for eight in ten. About a quarter of those were measured as diffusivities, which we multiplied by our own heat capacities. For 19 oxide and nitride films the median was 0.8 too, but that range was 0.5 to 1.6, and it predicted the changes between one laboratory's films no better than assuming none. In–Zn and In–Ga–Zn oxides read 0.45 to 0.75, and no oxide of Hf or Zr could be checked. Other temperatures are nearly unchecked, and the cold values can be much lower still, as Si₃N₄'s was at 100 K.", "at_300_k_w_per_m_k": 0.774, "along_x_y_and_z_at_300_k_w_per_m_k": [0.734, 0.783, 0.805], "by_temperature_w_per_m_k": {"100 K": 0.408, "150 K": 0.545, "200 K": 0.647, "250 K": 0.721, "300 K": 0.774, "400 K": 0.84, "500 K": 0.876, "600 K": 0.898}}, "dielectric_response": {"method": "Perturbation theory in r²SCAN+rVV10 by our DFT code, on a shifted 2×2×2 mesh, with the ions' part from the harmonic modes at Γ. One soft mode can dominate that part in a cell.", "known_error": "These weren't themselves checked against measurements. In 356 oxide cells both constants were a median 2% above those of a method in VASP, whose static constant erred by about 25% against measured oxides. That one was 1.6 to 1.8 times too high for five of nine films with much La or Zr, and only 0.4 to 0.6 of the four highest measured constants, those of Nb₂O₅, SrTa₂O₆, LaLuO₃ and a bismuth borate.", "electronic_dielectric_constant": 5.62, "static_dielectric_constant": 23.5, "mean_born_charges_e": {"Hf": 4.68, "N": -3.23, "O": -2.69, "Y": 3.87}}, "notes_on_the_results": {"remarks": ["1 of the 6 melts showed Bragg peaks at first, and ended amorphous only when cooled again, faster."]}, "run_times": ["r²SCAN+rVV10 relaxation, perturbation theory with a field and Allen–Feldman sums in our DFT code (101 atoms): 975 s on 16 vCPUs (AMD EPYC)."]}